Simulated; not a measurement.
{"formula": "ScIr3Si7", "space_group": "R-3c", "property": "surface energy and work function", "of": {"face": "(1 0 -1 1)", "terminations": ["IrSi, with Sc at 0.42 Å beneath it as cut", "Si, with Si at 0.15 Å, IrSi at 0.62 Å and Si at 1.10 Å beneath it as cut"]}, "method": {"name": "r²SCAN on a slab", "program": "dft", "known_error": "In our r²SCAN tests, work functions were 0.2 eV too low on average and up to 0.7 (37 faces of 16 crystals), and five elements' mean surface energies within 21% of measurement; compounds' are untested."}, "notes": ["The surface stress is rough: in our test on one face of a metal, it went from 0.8 to 1.9 N/m with the mesh and the thickness.", "The cut breaks 15.2 Ir–Si (2.42 to 2.50 Å), 11.4 Sc–Si (3.11 to 3.16 Å), 5.7 Sc–Ir (3.04 Å) and 3.8 Si–Si (2.55 Å) bonds per nm², for the two new faces together.", "The slab's two sides differ, so its energy and stress are their means, and any pair of numbers is in the order of the terminations.", "The slab is bare and stoichiometric. A learned potential (PET-OMat) chose its cut and starting positions, from which r²SCAN relaxed it, with its middle held. A reconstruction may have been missed, and no other thickness was tried.", "The values leave out spin–orbit coupling."], "structure": {"cell": {"a": 7.522, "c": 19.907}, "sites": [["Sc", "6b", 0, 0, 0], ["Ir", "18e", 0.3238, 0, 0.25], ["Si", "6a", 0, 0, 0.25], ["Si", "36f", 0.0119, 0.2011, 0.1376]], "relaxed_in": "r²SCAN", "starting_structure": "a measured one from the Crystallography Open Database", "slab": {"atoms": 44, "thickness_A": 12.4, "surface_cell": {"a": 7.52, "b": 7.93, "gamma": 118.3}}}, "values": {"mean_surface_energy_J_per_m2": 1.84, "work_function_eV": [4.47, 4.63], "mean_tensile_surface_stress_averaged_over_directions_N_per_m": 1.6, "outer_atoms_move_out_from_slab_middle_A": [{"Ir": -0.18, "Si": -0.01}, {"Si": -0.28}]}, "ground_state": {"method": "r²SCAN", "program": "dft", "energy_above_hull_meV_per_atom": 0, "magnetic_order": "none"}, "notes_on_the_results": {"notes": ["Another cut of this face gives 1.94 J/m²."]}, "run_times": {"this_property": ["The learned potential PET-OMat, first guess at the structure, which DFT may not use (22 atoms): 9 s on 4 vCPUs (AMD EPYC).", "The learned potential PET-OMat, screening and relaxations of candidate slabs, 3 runs (at most 112 atoms): from 2.1 min (1 face) to 7.0 min (14 faces) on 16 vCPUs, summing to 11 min.", "r²SCAN relaxation in a fixed cell, 6 runs (cell with vacuum): from 33 s (44 atoms, 25 k-points, 5 steps) to 6.4 min (88 atoms, 15 k-points, 12 steps) on 16 vCPUs, summing to 19 min.", "r²SCAN single point, 11 runs: from 35 s (44 atoms, 64 k-points, cell with vacuum) to 4.2 min (88 atoms, 35 k-points, cell with vacuum) on 16 vCPUs (AMD EPYC), summing to 24 min.", "Together these used 14 vCPU-hours.", "These runs were for 6 cuts of its faces together."]}}